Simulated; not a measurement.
{"material": "amorphous Si₇₃Al₂₇ oxynitride with 36% N", "family": "silicate glasses and oxynitrides", "design": {"base": "Si", "second": "Al", "second_percent": 27, "third": null, "third_percent": 0, "fourth": null, "fourth_percent": 0, "nitrogen": 36}, "nominal_atomic_percent": {"Al": 10.46, "N": 22.05, "O": 39.2, "Si": 28.29}, "method": "The learned potential PET-MAD-S 1.6 cooled 6 melts of about 102 atoms (starting temperature 3700 to 4200 K) at 81 to 93 K/ps, with its pressure corrected to DFT's, to 45% of their starting temperature, and then to 300 K in a few ps. r²SCAN+rVV10 then relaxed each glass's atoms and volume at 0 K. Springs kept the hot anions from pairing. So fast a quench leaves more disorder than a real glass has, and the composition may really crystallise or unmix. VASP then calculated the cells in r²SCAN+rVV10 at one k-point, without spin. A cell counts as relaxed if no force is over 0.15 eV/Å. A learned potential proposes how the ions follow a strain or a field, and directions in which it slides are pinned. That can leave one cell's modulus a fifth too high. The moduli are Voigt's averages, an upper bound. Neighbours are counted within 1.32 times the cation's usual distance to its three nearest anions, and their means are over the cations. The mean bond length averages each kind of bond's median. The formation energy is from the elements' crystals and molecules, whose runs had their own cutoff and k-meshes, with no correction. The electrons' responses are plain r²SCAN's. The spectrum is of independent electrons on a finer mesh, with the empty bands raised by HSE06's shift. Tauc's line is fitted where α is 30,000 to 200,000 per cm, and no gap is given where it ends well below the cells' lowest transitions. The index is at 633 nm, from ε∞ in a finite field, with that spectrum's dispersion.", "check_against_measurements": {"summary": "Against measurements on dense films and bulk glasses of oxides and oxynitrides, this method's mean error, and its root-mean-square error in a change, were: density 1% low and 5% (45 cases); Young's modulus 18% low and 21% (29 cases); index 1% high and 3% (34 cases); dielectric constant κ 3% low and 37% (76 cases); Tauc gap 13% low and 23% (31 cases, and 1 with no value). Over amorphous materials of all sorts, they were 1% high and 2% for 50 bond lengths, and 1% high and 13% for 53 coordination numbers. No formation energy or thermal conductivity was compared.", "properties": {"density": {"bar": "met", "least_change_taken_as_resolved": "12%"}, "Young's modulus": {"bar": "missed, with an error in a change of 21% (23% among films), against a bar of 11% and 64% for predicting no change", "least_change_taken_as_resolved": "26%"}, "refractive index": {"bar": "missed, with an error in a change of 4.1% among films, against a bar of 3.5% and 19% for predicting no change", "least_change_taken_as_resolved": "7%"}, "dielectric constant κ": {"bar": "missed, with an error in a change of 37% (45% among films), against a bar of 15% and 90% for predicting no change", "least_change_taken_as_resolved": "45%"}, "Tauc gap": {"bar": "missed, with an error in a change of 23%, against a bar of 9% and 39% for predicting no change", "least_change_taken_as_resolved": "26%"}, "mean bond length": {"bar": "missed, with an error in a change of 2.7% among films, against a bar of 2% and 22% for predicting no change", "least_change_taken_as_resolved": "4%"}, "mean coordination number": {"bar": "missed, with an error in a change of 13% (15% among films), against a bar of 10% and 69% for predicting no change", "least_change_taken_as_resolved": "17%"}}}, "density_g_per_cm3": {"mean": 2.815, "standard_error": 0.035, "cells": 6}, "youngs_modulus_gpa": {"mean": 150.645, "standard_error": 7.301, "cells": 6}, "refractive_index": {"mean": 1.735, "standard_error": 0.007, "cells": 4}, "static_dielectric_constant": {"mean": 6.527, "standard_error": 0.124, "cells": 4}, "tauc_gap_ev": {"mean": 5.401, "standard_error": 0.166, "cells": 4}, "mean_coordination": {"mean": 4.025, "standard_error": 0.019, "cells": 6}, "mean_bond_length_angstrom": {"mean": 1.714, "standard_error": 0.001, "cells": 6}, "formation_energy_ev_per_atom": {"mean": -2.244, "standard_error": 0.013, "cells": 6}, "reuss_lower_bound_on_youngs_modulus_gpa": 142.283, "neighbours": {"Al": {"N": {"number": 1.625, "median_distance_angstrom": 1.867}, "O": {"number": 2.453, "median_distance_angstrom": 1.792}}, "N": {"Al": {"number": 0.776, "median_distance_angstrom": 1.867}, "Si": {"number": 2.291, "median_distance_angstrom": 1.724}}, "O": {"Al": {"number": 0.657, "median_distance_angstrom": 1.792}, "Si": {"number": 1.598, "median_distance_angstrom": 1.633}}, "Si": {"N": {"number": 1.785, "median_distance_angstrom": 1.724}, "O": {"number": 2.221, "median_distance_angstrom": 1.633}}}, "spectrum": {"note": "Near and below the gap it includes the defect states that so fast a quench leaves.", "photon_energy_ev": [4.4, 4.9, 5.4, 5.9, 6.4, 6.9, 7.4, 7.9, 8.4], "epsilon_2": [0.003, 0.015, 0.053, 0.133, 0.273, 0.52, 0.88, 1.289, 1.689]}, "notes_on_the_results": {"remarks": ["HSE06's highest filled and lowest empty levels at Γ, which may be a defect's, lie 3.17, 4.62, 4.54, 4.84 eV apart in the cells. It puts the six levels on each side of the gap 0.96 eV further apart, on average, than r²SCAN does.", "Tauc's line is fitted to the cells' mean r²SCAN spectrum of independent electrons, raised by that much, where α is 30,000 to 200,000 cm⁻¹. α first reaches 10,000 cm⁻¹ at 5.60 eV and 100,000 cm⁻¹ at 7.00 eV.", "The cells' own indices are 1.726, 1.727, 1.730, 1.755, and those cells' mean density is 2.784 g/cm³."]}, "run_times": ["melt and quench on the learned potential PET-MAD-S 1.6 (with VASP's single points, to correct its pressure), 6 runs (98 to 103 atoms): 5,505 to 7,292 s each on 4 vCPUs (AMD EPYC).", "r²SCAN+rVV10 relaxation in VASP, 6 runs (98 to 103 atoms): 169 to 519 s each on 16 vCPUs (AMD EPYC).", "r²SCAN response to a field in VASP, 4 runs (101 to 103 atoms): 722 to 922 s each on 16 vCPUs (AMD EPYC, Intel Xeon).", "r²SCAN+rVV10 force constants in VASP, 4 runs (101 to 103 atoms): 559 to 689 s each on 16 vCPUs (AMD EPYC).", "r²SCAN+rVV10 elastic constants in VASP, 6 runs (98 to 103 atoms): 494 to 912 s each on 16 vCPUs (AMD EPYC, Intel Xeon).", "HSE06 levels in VASP, 4 runs (101 to 103 atoms): 114 to 225 s each on 16 vCPUs (AMD EPYC).", "r²SCAN optical spectrum in VASP, 4 runs (101 to 103 atoms): 505 to 747 s each on 16 vCPUs (AMD EPYC)."]}